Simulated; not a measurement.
{"formula": "VO2", "space_group": "P4/ncc", "property": "band gap and magnetic moments under pressure", "method": {"name": "r²SCAN+U (U = 1 eV on V), from cells of slightly less and more volume with the shape and atoms relaxed, at 0 K", "program": "dft", "known_error": "In our tests of r²SCAN on nine mostly stiff crystals without moments, the gap's dE/d ln V was on average 1.0 eV from the measured one and its dE/dP 7 meV per GPa, though a soft crystal's error per GPa can be many times that, and those tests say nothing of a magnet's slopes."}, "notes": ["The remaining notes are on the crystal's structure and ground state.", "r²SCAN+U can choose the wrong magnetic order, or give one to a crystal that really has none.", "A U can give moments to a compound with one d electron that really has none, as it does the metal SrVO₃, and VO₂, whose ions really pair."], "caution": "Some of these results are doubtful; see the notes after them.", "values": {"gap_slope_with_pressure_meV_per_GPa": null, "gap_slope_with_log_volume_eV": null, "least_direct_gap_slope_with_log_volume_eV": null, "log_moment_slope_with_log_volume": 0.26, "hydrostatic_bulk_modulus_GPa": 157}, "measured": ["Measured on VO2 (monoclinic M1, P21/c): bulk modulus 194 GPa (single crystal, 300 K, single-crystal XRD equation of state)."], "structure": {"origin_choice": 2, "cell": {"a": 8.463, "c": 7.63}, "sites": [["V", "16g", 0.0475, 0.7272, 0.1256], ["O", "16g", 0.0905, 0.0889, 0.3757], ["O", "16g", 0.0981, 0.744, 0.3756]], "relaxed_in": "r²SCAN+U (U = 1 eV on V)", "starting_structure": "a calculated one from the Materials Project"}, "ground_state": {"method": "r²SCAN+U", "program": "dft", "energy_above_hull_meV_per_atom": 15, "band_gap_eV": 0.99, "magnetic_order": "antiferromagnetic"}, "notes_on_the_results": {"notes": ["With 2% less and more volume (steps of 0.02 in ln V), and the shape and atoms relaxed, in the same magnetic order, the pressure changes by +3.36 and −2.90 GPa, which is a bulk modulus of 157 GPa. Each 1% of volume changes a by 0.45% and c by 0.11%.", "The r²SCAN+U gap changes by −74 meV when squeezed and by +83 meV when stretched. Those make no single slope. The squeezed side alone gives a dE/d ln V of 3.72 eV and the stretched side 4.16, and neither counts as a result.", "The least direct gap changes by −73 meV when squeezed and by +83 meV when stretched. Those make no single slope. The squeezed side alone gives a dE/d ln V of 3.67 eV and the stretched side 4.16, and neither counts as a result.", "The integral of the spin density's size, which is 0.42 μB per atom, changes by −0.56% when squeezed and by +0.50% when stretched, so d ln m/d ln V is 0.26.", "The remaining notes are on the crystal's structure and ground state.", "The crystal lies 15 meV per atom above another structure of this formula, one from our own calculations in space group P2_1/c.", "Another structure of this formula, a measured one (COD 3000344) in space group P2_1/c, lies 6 meV per atom below the crystal."]}, "run_times": {"this_property": ["r²SCAN+U relaxation in a fixed cell, 7 runs (48 atoms, 5×5×5 k-mesh, spin-polarised): from 57 s (2 steps) to 3.0 min (5 steps) on 16 vCPUs (AMD EPYC), summing to 12 min.", "r²SCAN+U single point with band energies, 3 runs (48 atoms, 5×5×5 k-mesh, spin-polarised): from 43 s (bands at 29 k-points) to 60 s (bands at 30 k-points) on 16 vCPUs (AMD EPYC), summing to 2.6 min.", "Together these used 3.9 vCPU-hours."]}}